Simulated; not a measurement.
{"formula": "Zn2SiTe4", "space_group": "P-42m", "property": "Bader charges", "method": {"name": "r²SCAN+rVV10, with Bader's analysis of the density", "program": "our DFT code", "known_error": "In our tests on over 100 crystals, our DFT code's and VASP's mean charges of an element differed by 0.01 e in the median, and by about 0.3 e at most, in perchlorates, where our DFT code's match a calculation with all the electrons."}, "notes": ["A Bader charge is not an oxidation state: in a salt it's usually smaller, and in an alloy it also counts how the atoms share the space.", "Our own script averages the atoms' charges, and gives any maximum of the density on a bond between two like atoms of a non-metal or metalloid to those atoms.", "The values leave out spin–orbit coupling."], "caution": "The crystal's structure or ground state is in some doubt; see the notes after the results.", "structure": {"cell": {"a": 6.43, "c": 5.267}, "sites": [["Zn", "2e", 0.5, 0, 0], ["Si", "1a", 0, 0, 0], ["Te", "4n", 0.2324, 0.2324, 0.2662]], "relaxed_in": "r²SCAN+rVV10", "starting_structure": "a calculated one from the Alexandria database"}, "values": {"mean_charges_e": {"Zn": 0.6, "Si": 0.89, "Te": -0.52}, "mean_basin_volumes_Å3": {"Zn": 16.9, "Si": 15.1, "Te": 42.2}}, "ground_state": {"method": "r²SCAN+rVV10", "program": "our DFT code", "energy_above_hull_meV_per_atom": 123, "magnetic_order": "none"}, "notes_on_the_results": {"notes": ["The remaining notes are on the crystal's structure and ground state.", "In r²SCAN+rVV10, a gap as narrow as this crystal's is often half the real one, or less."]}, "run_times": {"this_property": ["Our DFT code, r²SCAN+rVV10 single point with Bader charges (7 atoms, 384 k-points): 30 s on 4 vCPUs (Intel Xeon)."]}}